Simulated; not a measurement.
{"formula": "YBiWO6", "space_group": "P-31c", "property": "spin–orbit splittings at the band edges", "method": {"name": "r²SCAN with spin–orbit coupling", "program": "dft", "known_error": "In our tests on 11 semiconductors with no atom heavier than tellurium, r²SCAN's split-off energies were typically 5% under the measured ones (in Carrier and Wei, arXiv:cond-mat/0403409), while its gaps are usually too narrow, and its spin splittings have had only one test against measurement (Sakano et al., arXiv:1205.3005)."}, "notes": ["The bands, and so the gap, were made self-consistent with spin–orbit coupling, with no atom moved.", "The crystal has an inversion, which with time reversal keeps every level twofold, so no band's spins are split.", "The remaining notes are on the crystal's structure and ground state.", "The gap in r²SCAN is typically 20 to 30% too narrow, by our tests.", "With spin–orbit coupling a gap in r²SCAN is usually too narrow, so it needn't be nearer the real one than the gap without."], "structure": {"cell": {"a": 5.549, "c": 9.505}, "sites": [["Y", "2c", "1/3", "2/3", 0.25], ["Bi", "2b", 0, 0, 0], ["W", "2d", "2/3", "1/3", 0.25], ["O", "12i", 0.0432, 0.3802, 0.6372]], "relaxed_in": "r²SCAN", "starting_structure": "a calculated one from the Alexandria database"}, "values": {"r²SCAN_gap_without_the_coupling_eV": 1.92, "r²SCAN_gap_with_the_coupling_eV": 1.67, "valence_top_at": "Γ", "conduction_bottom_at": "M", "valence_spin_splitting_meV": 0, "valence_spin_splitting_coefficient_α_eV_Å": 0, "conduction_spin_splitting_meV": 0, "conduction_spin_splitting_coefficient_α_eV_Å": 0}, "measured": ["Measured on BiYWO6 (phase not stated): band gap 2.7 eV.", "Measured on BiYWO6 (phase not stated): band gap 2.71 eV."], "ground_state": {"method": "r²SCAN", "program": "dft", "energy_above_hull_meV_per_atom": 118, "magnetic_order": "none"}, "notes_on_the_results": {"notes": ["Without the coupling, the conduction edge at M has three levels within 898 meV. With it, the second pair of levels there lies 750 meV higher than the first, and the third 1.11 eV higher. The closest fit to one threefold level has a split-off energy of 540 meV. That doesn't count as a value, since levels so far apart may be unrelated, and fit by chance.", "Without the coupling, the valence edge isn't a threefold level that lies clear of the other bands, so it gets no split-off energy."]}, "run_times": {"this_property": ["r²SCAN+SOC single point with band energies (18 atoms, 48 k-points, with a search for the band edges over many further k-points): 10 s on 16 vCPUs (AMD EPYC)."]}}